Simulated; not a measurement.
{"formula": "RbRe3Br10", "space_group": "C2/m", "property": "band gap", "method": {"name": "HSE06, without phonons or spin–orbit coupling, but for the values that name the coupling", "program": "dft", "known_error": "We have no test on such crystals, and in our tests on other compounds of early transition metals HSE06 was usually wider than the measured gap, mostly an edge of absorption, by 0.4 to 1.0 eV."}, "notes": ["HSE06's band edges were sought on its k-mesh, at points where the ground state's bands lie at or near their edges, and where its own levels pointed to a narrower gap. So a place that symmetry doesn't fix is usually taken from those bands, and is only rough.", "The change that spin–orbit coupling makes to the gap is from HSE06 made self-consistent with it.", "Coordinates of k are in the reciprocal axes of the conventional cell."], "values": {"band_gap_eV": 1.52, "gap_type": "indirect, but nearly direct", "valence_top_at": "zone-boundary point k = (0.5, 0.5, −0.5)", "conduction_bottom_at": "zone-boundary point k = (1, 0, 0)", "least_direct_gap_eV": 1.54, "least_direct_gap_at": "near k = (0.83, 0, 0.36)", "band_gap_with_spin_orbit_eV": 1.51, "least_direct_gap_with_spin_orbit_eV": 1.52}, "structure": {"cell": {"a": 14.576, "b": 10.967, "c": 10.185, "beta": 92.38}, "sites": [["Rb", "4g", 0, 0.2139, 0], ["Re", "4i", 0.2363, 0, 0.8147], ["Re", "8j", 0.2016, 0.3899, 0.3702], ["Br", "4i", 0.071, 0, 0.7447], ["Br", "4i", 0.1579, 0, 0.053], ["Br", "4i", 0.3588, 0, 0.4311], ["Br", "4i", 0.3732, 0, 0.9685], ["Br", "8j", 0.0446, 0.3442, 0.2952], ["Br", "8j", 0.1572, 0.1611, 0.4949], ["Br", "8j", 0.2361, 0.2331, 0.8197]], "relaxed_in": "r²SCAN+rVV10", "starting_structure": "a calculated one from the Materials Project"}, "ground_state": {"method": "r²SCAN+rVV10", "program": "dft", "energy_above_hull_meV_per_atom": 18, "band_gap_eV": 1.04, "band_gap_with_spin_orbit_eV": 1.02, "magnetic_order": "none"}, "run_times": {"this_property": ["HSE06 single point with band energies, 2 runs (28 atoms): 34 s (9 k-points, bands at 3 k-points) and 46 s (12 k-points, bands at 4 k-points) on 32 vCPUs (AMD EPYC).", "HSE06+SOC single point with band energies (28 atoms, 9 k-points, bands at 3 k-points): 13 min on 8 vCPUs (AMD EPYC).", "Together these used 2.4 vCPU-hours."]}}